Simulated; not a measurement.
{"series": "As on N's site in cubic BN, at each charge, as a scatterer of heat", "what_changes": "the charge", "about": "These values are gathered from the members' own records, and the series may have further members that aren't given here. A pair of members is compared in the methods that have both. The methods disagree on it if two put it in opposite orders, each by more than any stated margin, and it's otherwise too close to tell if one is within that margin. Signs are counted likewise. A percentage is null where the mean size is within the margin. Agreement between methods doesn't show that they're right.", "quantities": [{"quantity": "the thermal resistivity that 1e20 defects per cm³ add at 300 K, in m K/kW", "methods_and_checks": ["Each value is from VASP's force constants in that method, our T-matrix for one defect, and phono3py's Boltzmann equation, with our own sum over the three lowest branches. HSE06 and PBEsol take part of their force constants from r²SCAN, so the three aren't independent. Scattering by free carriers is left out, and for dopants that give them the measured added resistivity is typically four times r²SCAN's. For other impurities r²SCAN's is typically off by a factor of 1.6, either way. Both missed our pass mark of 1.5. Defects nearly always lower the conductivity, so the tally of signs says little here."], "members": [{"member": "a charge of +2", "note": "It's rough in r²SCAN and HSE06, for a reason that its own record gives.", "r²SCAN": 3.36, "HSE06": 2.77}, {"member": "a charge of 0", "r²SCAN": 1.88, "HSE06": 1.77, "PBEsol": 1.81}], "agreement": {"all methods": {"on_each_member's_sign": {"agree": 2, "disagree": 0}, "on_each_pair's_order": {"agree": 1, "disagree": 0}}, "HSE06 against r²SCAN": {"on_each_member's_sign": {"agree": 2, "disagree": 0}, "on_each_pair's_order": {"agree": 1, "disagree": 0}, "mean_difference": -0.35, "mean_absolute_difference_as_percent_of_the_mean_size": 13.4, "mean_absolute_difference_in_changes_between_members_as_percent_of_their_mean_size": 32.4}}}, {"quantity": "the fall in the conductivity, as a mean over directions, at 300 K with 1e20 defects per cm³, in per cent", "methods_and_checks": ["Each value is from VASP's force constants in that method, our T-matrix for one defect, and phono3py's Boltzmann equation, with our own sum over the three lowest branches. HSE06 and PBEsol take part of their force constants from r²SCAN, so the three aren't independent. Scattering by free carriers is left out, and for dopants that give them the measured added resistivity is typically four times r²SCAN's. For other impurities r²SCAN's is typically off by a factor of 1.6, either way. Both missed our pass mark of 1.5. Defects nearly always lower the conductivity, so the tally of signs says little here."], "members": [{"member": "a charge of +2", "note": "It's rough in r²SCAN and HSE06, for a reason that its own record gives.", "r²SCAN": 72.6, "HSE06": 70.9}, {"member": "a charge of 0", "r²SCAN": 59.7, "HSE06": 60.9, "PBEsol": 60.5}], "agreement": {"margin": 1.0, "all methods": {"on_each_member's_sign": {"agree": 2, "disagree": 0}, "on_each_pair's_order": {"agree": 1, "disagree": 0}}, "HSE06 against r²SCAN": {"on_each_member's_sign": {"agree": 2, "disagree": 0}, "on_each_pair's_order": {"agree": 1, "disagree": 0}, "mean_difference": -0.25, "mean_absolute_difference_as_percent_of_the_mean_size": 2.2, "mean_absolute_difference_in_changes_between_members_as_percent_of_their_mean_size": 22.5}}}, {"quantity": "the guest's mean stiffness against being moved alone, as a change in per cent from that of the atom that it replaces", "methods_and_checks": ["Each value is from VASP's force constants in that method, our T-matrix for one defect, and phono3py's Boltzmann equation, with our own sum over the three lowest branches. HSE06 and PBEsol take part of their force constants from r²SCAN, so the three aren't independent. Scattering by free carriers is left out, and for dopants that give them the measured added resistivity is typically four times r²SCAN's. For other impurities r²SCAN's is typically off by a factor of 1.6, either way. Both missed our pass mark of 1.5."], "members": [{"member": "a charge of +2", "note": "It's rough in r²SCAN and HSE06, for a reason that its own record gives.", "r²SCAN": -4.0, "HSE06": -6.0}, {"member": "a charge of 0", "r²SCAN": 33.0, "HSE06": 29.0, "PBEsol": 29.0}], "agreement": {"margin": 2.0, "all methods": {"on_each_member's_sign": {"agree": 2, "disagree": 0}, "on_each_pair's_order": {"agree": 1, "disagree": 0}}, "HSE06 against r²SCAN": {"on_each_member's_sign": {"agree": 2, "disagree": 0}, "on_each_pair's_order": {"agree": 1, "disagree": 0}, "mean_difference": -3.0, "mean_absolute_difference_as_percent_of_the_mean_size": 16.2, "mean_absolute_difference_in_changes_between_members_as_percent_of_their_mean_size": 5.4}}}]}